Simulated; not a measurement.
{"material": "amorphous Ge₂₆Si₂₅Ag₁₂Se₃₇", "family": "infrared chalcogenide glasses", "design": {"base": "Se", "second": "Ge", "second_percent": 26, "third": "Ag", "third_percent": 12, "fourth": "Si", "fourth_percent": 25}, "nominal_atomic_percent": {"Ag": 12.0, "Ge": 26.0, "Se": 37.0, "Si": 25.0}, "method": "One cell of this glass, which learned potentials quenched from the melt and DFT then relaxed. One cell's values scatter about the glass's. The melts were cooled under a load, which was chosen to bring six trial glasses near their measured densities. So fast a quench leaves more disorder than a real glass has, and the composition may really crystallise or unmix. VASP then calculated the cells in r²SCAN+rVV10 at one k-point, without spin. A cell counts as relaxed if no force is over 0.15 eV/Å. A learned potential proposes how the ions follow a strain or a field, and directions in which it slides are pinned. That can leave one cell's modulus a fifth too high. The moduli are Voigt's averages, an upper bound. Neighbours are counted within 0.4 Å of the sum of their covalent radii but not across four-membered rings, and their means are over the atoms. The mean bond length averages each kind of bond's median. The formation energy is from the elements' crystals and molecules, whose runs had their own cutoff and k-meshes, with no correction. The electrons' responses are plain r²SCAN's. The spectrum is of independent electrons on a finer mesh, with the empty bands raised by HSE06's shift. Tauc's line is fitted where α is 100,000 to 400,000 per cm. The index is at 1550 nm, from that spectrum alone. The index leaves out the defects' absorption, below the Tauc gap or under 0.25 eV in r²SCAN. A nearly gapless cell's index can be a fifth from the others'.", "check_against_measurements": {"summary": "Against measurements on chalcogenide films and glasses, this method's mean error, and its root-mean-square error in a change, were: density 3% low and 4% (32 cases, and 1 with no value); Young's modulus 14% low and 20% (32 cases); index 7% high and 11% (18 cases); dielectric constant κ 4% high and 24% (8 cases, and 2 with no value); Tauc gap 22% low and 29% (27 cases). Over amorphous materials of all sorts, they were 1% high and 2% for 50 bond lengths, and 1% high and 13% for 53 coordination numbers. Between like materials the Tauc gap did no better than predicting no change. There were too few cases to judge dielectric constant κ. No formation energy or thermal conductivity was compared.", "properties": {"density": {"bar": "met", "least_change_taken_as_resolved": "10%"}, "Young's modulus": {"bar": "missed, with an error in a change of 20%, against a bar of 13% and 44% for predicting no change", "least_change_taken_as_resolved": "22%"}, "refractive index": {"bar": "missed, with an error in a change of 11%, against a bar of 3.5% and 22% for predicting no change", "least_change_taken_as_resolved": "13%"}, "mean bond length": {"bar": "missed, with an error in a change of 2.7% among films, against a bar of 2% and 22% for predicting no change", "least_change_taken_as_resolved": "4%"}, "mean coordination number": {"bar": "missed, with an error in a change of 13% (15% among films), against a bar of 10% and 69% for predicting no change", "least_change_taken_as_resolved": "17%"}}, "failed": {"Tauc gap, between like materials": "an error in a change of 29%, against a bar of 9% and 24% for predicting no change"}}, "atoms_in_the_cell": {"Ag": 12, "Ge": 26, "Se": 37, "Si": 25}, "density_g_per_cm3": 4.721, "youngs_modulus_gpa": 44.697, "mean_coordination": 3.68, "mean_bond_length_angstrom": 2.495, "formation_energy_ev_per_atom": -0.015, "refractive_index": 4.075, "bulk_modulus_gpa": 34.601, "shear_modulus_gpa": 17.396, "hse06_gap_between_levels_at_gamma_ev": 0.483, "failures": ["It gave no response to a field. Its gap in r²SCAN is under 0.25 eV, which is too narrow for a finite field."], "structure_from_the_learned_potential": {"cubic_cell_side_angstrom": 13.277, "positions_angstrom": {"Ag": [[4.53, 5.683, 8.437], [11.791, 10.151, 5.925], [2.111, 4.697, 0.998], [5.875, 9.521, 11.401], [1.883, 4.864, 10.109], [0.139, 0.874, 6.044], [6.829, 3.613, 0.384], [5.076, 1.608, 5.675], [11.285, 0.366, 8.145], [1.422, 5.125, 3.97], [0.885, 12.939, 8.553], [8.836, 5.645, 0.452]], "Ge": [[3.026, 5.34, 6.244], [1.197, 10.618, 0.977], [9.511, 10.382, 11.1], [13.013, 3.278, 4.83], [9.812, 2.845, 10.677], [7.029, 8.411, 0.095], [2.744, 0.828, 7.03], [0.992, 10.466, 4.781], [2.096, 8.502, 7.628], [9.865, 3.547, 2.788], [10.756, 8.155, 8.458], [3.592, 0.756, 9.439], [5.064, 1.949, 1.533], [2.155, 12.68, 1.95], [11.568, 13.028, 3.809], [11.934, 7.565, 4.744], [10.704, 12.467, 5.998], [0.683, 12.729, 3.918], [0.805, 10.629, 7.393], [2.977, 7.854, 11.906], [6.211, 5.871, 10.392], [2.711, 10.556, 12.114], [7.559, 12.204, 3.679], [5.542, 0.439, 3.476], [4.056, 3.75, 4.542], [0.886, 6.835, 6.133]], "Se": [[1.524, 3.217, 12.011], [6.901, 9.904, 4.231], [10.783, 4.649, 12.196], [7.729, 3.016, 3.692], [0.955, 6.875, 13.03], [8.437, 13.171, 5.633], [9.708, 3.068, 6.756], [8.794, 1.774, 12.754], [4.62, 11.853, 12.905], [4.197, 8.837, 6.397], [11.74, 6.151, 9.292], [7.391, 6.084, 6.208], [7.77, 0.964, 9.095], [1.353, 12.511, 11.207], [4.321, 6.339, 0.058], [12.858, 2.04, 9.244], [12.275, 11.447, 0.423], [2.375, 3.516, 7.771], [4.673, 12.387, 6.762], [12.409, 2.069, 1.035], [2.936, 2.76, 2.603], [9.663, 8.834, 13.025], [11.92, 5.896, 1.775], [10.044, 8.187, 6.199], [8.398, 4.909, 9.664], [5.302, 3.011, 11.346], [7.613, 11.69, 11.69], [9.328, 12.119, 1.971], [6.67, 8.025, 9.271], [13.227, 9.152, 10.835], [4.136, 11.731, 3.1], [11.584, 9.46, 3.057], [5.1, 5.586, 3.337], [3.828, 10.134, 9.779], [3.391, 8.535, 2.807], [8.287, 10.776, 8.002], [5.841, 3.38, 7.562]], "Si": [[7.739, 8.697, 2.482], [0.132, 3.245, 7.385], [0.766, 6.709, 2.128], [9.653, 9.832, 1.895], [1.071, 8.978, 2.744], [7.188, 5.211, 4.017], [7.968, 4.331, 7.496], [10.39, 3.04, 0.492], [10.57, 5.774, 3.677], [3.598, 0.517, 0.264], [11.65, 2.031, 3.218], [2.728, 7.053, 9.519], [6.545, 6.056, 12.794], [4.793, 12.05, 9.053], [8.706, 8.962, 9.39], [12.248, 9.991, 8.879], [3.221, 1.824, 11.599], [12.709, 11.328, 11.479], [11.087, 11.805, 9.9], [3.325, 9.946, 4.596], [5.695, 1.931, 9.365], [8.572, 6.536, 2.763], [7.102, 12.083, 9.488], [11.139, 4.59, 5.679], [12.566, 5.438, 7.299]]}}, "structure_relaxed_by_dft": {"cubic_cell_side_angstrom": 13.378, "positions_angstrom": {"Ag": [[4.657, 5.638, 8.579], [11.901, 10.306, 5.879], [2.086, 4.664, 0.984], [5.948, 9.691, 11.524], [1.908, 4.75, 10.08], [13.336, 0.818, 6.109], [6.822, 3.775, 0.696], [5.436, 1.773, 5.762], [11.234, 0.173, 8.257], [1.494, 5.182, 3.866], [0.723, 12.864, 8.644], [8.939, 5.774, 0.427]], "Ge": [[3.166, 5.313, 6.438], [1.234, 10.733, 0.986], [9.618, 10.449, 11.218], [13.212, 3.222, 4.733], [9.894, 2.925, 10.741], [6.947, 8.472, 0.097], [2.623, 0.628, 7.222], [0.939, 10.474, 4.81], [2.198, 8.417, 7.608], [9.978, 3.583, 2.768], [10.802, 8.214, 8.481], [3.621, 0.804, 9.572], [4.977, 2.054, 1.556], [2.059, 12.828, 2.037], [11.502, 13.075, 3.742], [11.86, 7.694, 4.816], [10.677, 12.623, 5.982], [0.544, 12.771, 3.989], [0.849, 10.562, 7.478], [3.038, 7.895, 11.948], [6.288, 5.916, 10.537], [2.747, 10.577, 12.255], [7.542, 12.346, 3.651], [5.554, 0.611, 3.546], [4.144, 3.769, 4.634], [1.128, 6.734, 6.031]], "Se": [[1.55, 3.227, 12.11], [6.929, 10.025, 4.25], [10.893, 4.756, 12.228], [7.762, 3.127, 3.565], [1.038, 6.88, 13.085], [8.393, 13.199, 5.727], [9.803, 3.151, 6.678], [8.811, 1.958, 12.843], [4.622, 11.898, 13.168], [4.281, 9.034, 6.43], [11.877, 6.168, 9.173], [7.512, 6.168, 6.192], [7.833, 1.001, 9.17], [1.408, 12.487, 11.283], [4.361, 6.416, 0.103], [12.907, 1.932, 9.108], [12.372, 11.471, 0.416], [2.422, 3.338, 7.74], [4.785, 12.706, 6.905], [12.444, 2.068, 1.009], [2.847, 2.816, 2.732], [9.673, 8.888, 13.129], [12.011, 5.991, 1.734], [10.019, 8.49, 6.23], [8.527, 5.016, 9.714], [5.39, 2.917, 11.545], [7.726, 11.8, 11.807], [9.435, 12.24, 2.03], [6.732, 8.043, 9.406], [13.281, 9.106, 10.945], [4.013, 12.069, 3.37], [11.571, 9.449, 3.009], [5.109, 5.641, 3.409], [3.99, 10.233, 9.815], [3.465, 8.757, 2.802], [8.25, 10.833, 8.112], [5.977, 3.458, 7.702]], "Si": [[7.711, 8.796, 2.482], [0.149, 3.206, 7.292], [0.783, 6.773, 2.106], [9.65, 9.906, 1.892], [1.122, 9.06, 2.707], [7.247, 5.337, 3.983], [8.124, 4.444, 7.525], [10.478, 3.16, 0.447], [10.665, 5.787, 3.625], [3.571, 0.483, 0.333], [11.721, 2.011, 3.204], [2.772, 6.948, 9.561], [6.597, 6.064, 12.962], [4.865, 12.2, 9.205], [8.757, 9.045, 9.507], [12.36, 9.961, 8.964], [3.256, 1.813, 11.762], [12.854, 11.31, 11.59], [11.244, 11.809, 10.006], [3.299, 10.06, 4.661], [5.749, 1.954, 9.495], [8.667, 6.661, 2.736], [7.177, 12.216, 9.627], [11.363, 4.583, 5.614], [12.796, 5.463, 7.211]]}}, "run_times": ["melt and quench on the learned potential PET-MAD-S 1.6 (with VASP's single points, to correct its pressure), 6 runs (100 atoms): 5,551 to 8,156 s each on 4 vCPUs (AMD EPYC).", "r²SCAN+rVV10 relaxation in VASP, 6 runs (100 atoms): 477 to 1,130 s each on 16 vCPUs (AMD EPYC).", "r²SCAN response to a field in VASP, with no result, 3 runs: 96 to 108 s each on 16 vCPUs (AMD EPYC, Intel Xeon).", "r²SCAN+rVV10 elastic constants in VASP, 6 runs (100 atoms): 584 to 996 s each on 16 vCPUs (AMD EPYC, Intel Xeon).", "HSE06 levels in VASP, 4 runs (100 atoms): 170 to 299 s each on 16 vCPUs (AMD EPYC).", "r²SCAN optical spectrum in VASP, 4 runs (100 atoms): 407 to 754 s each on 16 vCPUs (AMD EPYC).", "r²SCAN response to a field in VASP (100 atoms): 4,167 s on 16 vCPUs (AMD EPYC).", "r²SCAN+rVV10 force constants in VASP (100 atoms): 693 s on 16 vCPUs (AMD EPYC)."]}